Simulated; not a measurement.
{"material": "amorphous SiO₂/largely crystalline HfO₂ with an oxide layer of 75% Nb and 25% Ba", "family": "dipole layers between amorphous silica and largely crystalline hafnia", "design": {"dopant": "Nb", "codopant": "Ba", "share": 25}, "added_cations_1e14_per_cm2": {"Ba": 1.81, "Nb": 5.44}, "method": "Learned potentials made this structure. NEP89 quenched the two films, and PET-MAD relaxed them, and then, with every mass set to 25 u, melted the middle of the stack at 5000 K, held it at 3200 K for 4.5 ps, cooled it to 1400 K in 9 ps and then to 100 K, and relaxed it. r²SCAN at 500 eV (PAW, Γ point, dipole correction) then relaxed it for up to 12 steps, towards 0.12 eV/Å. Atoms tagged 0 stayed where the potentials put them, and those tagged 2 moved as one body. The undoped stacks' and crystalline oxides' values were calculated beforehand in the DFT code, with the same PAW files. A threshold shift is the vacuum step of a blank, which is the same stack with a layer of HfO₂, less this stack's.", "check_against_measurements": "This method missed its check: for six elements, differences between mean shifts were 0.32 V off, where 0.25 was allowed and predicting no change gives 0.44. That supports a large change's direction, and not its size. The other quantities are unchecked. No measured shift was compared for Ba. No measured shift was compared for Nb.", "limits": "There is no silicon channel, gate metal or fixed charge, and the layer was put at the interface by hand. The potentials have no explicit long-range electrostatics. PET-MAD's energies favour large dipoles more than r²SCAN's do, so it probably exaggerates differences between layers. The slab's free faces can set its gap. The melt's height is fixed by an assumed volume for each oxide, which the added thickness mostly repeats.", "note": "This is one small glass. Its step scatters from glass to glass by 0.6 to 1.2 V, depending on the layer, so only the mean of many is a prediction. A state's shares are as the DFT code divides it among the atoms, and another division would give other shares.", "zero_of_the_shifts": "The blank only adds HfO₂ to HfO₂, which should shift nothing, yet its vacuum step lies 0.26 ± 0.05 V from that of the stack with no layer, for an unknown cause. So the zero of these shifts is unsure by about that much, and those from the blank were mostly more negative than the measured ones.", "threshold_shift_of_all_cells_V": {"mean": -0.672, "standard_error": 0.066, "cells": 127, "mean_from_the_stack_with_no_layer": -0.406}, "r2SCAN": {"vacuum_step_hafnia_less_silica_eV": -0.169, "slab_gap_eV": 3.462, "highest_filled_state_shares": {"O": 0.96, "Si": 0.0, "Hf": 0.04, "Nb": 0.0, "Ba": 0.0}, "lowest_empty_state_shares": {"O": 0.33, "Si": 0.01, "Hf": 0.04, "Nb": 0.61, "Ba": 0.01}, "threshold_shift_V": -0.886, "largest_force_left_eV_per_angstrom": 1.903, "dopants": {"Ba": {"effective_coordination_number": 4.82, "oxygen_bond_angstrom": 2.661, "share_of_its_oxygens_on_Si": 0.27, "share_of_its_oxygens_on_Hf": 0.27}, "Nb": {"effective_coordination_number": 4.34, "oxygen_bond_angstrom": 1.914, "share_of_its_oxygens_on_Si": 0.12, "share_of_its_oxygens_on_Hf": 0.65}}, "Si_O_Si_bridges": 46, "oxygens_on_one_Si": 4, "O_O_bonds": 0}, "structure_from_the_learned_potentials": {"cell_angstrom": [10.5, 10.5, 30.0], "elements": "O Si O O O Si Si Si Si O O Si O O Si O O Si O O O Si O O O O O Si Si Si O O O O O Si O Si O Si O O O Si Si O O O Si Si O O Si O Si O O O O O O Si O O Si O O O O O O Si Hf O O Hf O Hf O Hf O O Hf O Hf O O O O O Hf Hf Hf O O Hf O O O Hf O Hf O Hf O O O O Hf Hf Hf Hf O Hf O O O Hf O O O O O Hf O Hf O O O O Hf O O O O Hf O O O O O Hf O O O Nb Nb O O Nb Ba O O O Nb Nb Nb O O O O O O O O O O O Ba", "tags": "0001011010000111101011011110001101000101110000011001111010000110010101112222112111222211111122212211222211112211122221122121221111122111212222111111111111111111111111111", "positions_angstrom": [[9.705, 2.914, 5.522], [5.353, 4.503, 6.933], [2.316, 9.972, 6.046], [5.997, 3.604, 10.864], [0.91, 6.389, 7.862], [9.055, 6.167, 12.226], [6.69, 9.787, 11.004], [0.956, 6.766, 6.263], [1.341, 6.887, 13.383], [6.154, 0.969, 8.128], [7.594, 1.298, 5.96], [10.492, 2.656, 8.672], [0.578, 3.699, 7.577], [7.564, 0.654, 11.019], [4.695, 2.643, 11.206], [1.932, 7.463, 10.232], [1.983, 10.04, 10.514], [9.18, 1.547, 6.298], [5.326, 9.99, 10.22], [6.654, 5.392, 6.553], [0.897, 3.758, 12.064], [2.264, 8.646, 11.294], [1.204, 1.643, 9.05], [10.391, 6.256, 13.088], [8.012, 7.205, 12.963], [4.955, 1.531, 12.364], [8.81, 4.534, 12.146], [7.882, 5.614, 7.559], [3.874, 9.891, 6.583], [2.011, 6.292, 9.048], [1.628, 7.06, 14.937], [6.483, 6.181, 10.283], [5.508, 2.968, 6.416], [2.406, 5.835, 12.623], [10.183, 0.298, 5.949], [0.75, 9.684, 6.512], [4.953, 0.424, 5.88], [7.757, 7.139, 9.841], [9.308, 1.839, 7.897], [2.209, 4.582, 11.576], [10.001, 0.105, 10.303], [3.534, 3.666, 11.706], [0.666, 5.363, 5.44], [6.073, 1.426, 6.562], [3.725, 6.947, 6.745], [9.153, 5.271, 6.714], [5.13, 4.514, 8.554], [2.025, 4.957, 9.978], [9.877, 3.401, 11.621], [10.303, 4.247, 6.255], [4.221, 5.457, 6.288], [9.861, 3.305, 10.008], [0.896, 0.1, 9.473], [9.078, 9.783, 12.654], [6.306, 4.663, 9.675], [3.804, 10.355, 8.147], [9.55, 1.913, 12.245], [2.442, 7.147, 5.809], [4.506, 8.368, 6.508], [0.769, 9.697, 8.145], [0.193, 8.203, 6.046], [7.886, 8.818, 13.313], [7.536, 8.665, 10.241], [7.91, 7.113, 8.209], [4.909, 0.551, 9.097], [3.684, 8.982, 12.072], [7.689, 4.542, 8.78], [4.303, 1.857, 9.843], [3.37, 6.848, 8.342], [6.489, 9.324, 12.562], [9.082, 6.637, 10.657], [9.089, 0.501, 11.555], [0.866, 6.556, 24.122], [0.858, 2.554, 22.553], [0.866, 5.079, 22.738], [4.364, 1.302, 24.134], [0.534, 6.432, 18.592], [1.294, 7.451, 16.921], [2.615, 5.405, 24.554], [0.831, 2.39, 20.442], [2.619, 3.639, 20.922], [6.348, 9.555, 17.109], [6.113, 3.965, 23.028], [6.116, 0.154, 24.56], [0.862, 1.299, 24.133], [7.862, 10.332, 22.739], [0.833, 3.838, 18.967], [5.667, 4.421, 17.075], [2.649, 8.797, 20.872], [4.002, 3.041, 15.325], [6.181, 4.805, 18.992], [4.296, 2.378, 20.345], [7.864, 6.555, 24.124], [4.36, 7.803, 22.546], [0.864, 10.334, 22.732], [9.651, 5.002, 19.341], [2.612, 2.596, 24.508], [7.859, 2.555, 22.548], [2.627, 1.148, 20.201], [9.55, 10.298, 19.243], [6.116, 7.845, 24.501], [7.863, 1.304, 24.132], [4.365, 10.33, 22.745], [2.614, 3.964, 23.032], [9.491, 1.262, 20.67], [4.345, 0.525, 18.35], [2.654, 8.976, 17.116], [6.186, 3.787, 20.945], [6.114, 9.217, 23.029], [9.613, 9.22, 23.018], [6.001, 10.076, 19.233], [4.745, 2.589, 17.005], [2.266, 1.064, 16.933], [4.364, 6.55, 24.129], [2.608, 7.848, 24.499], [9.606, 2.6, 24.51], [7.86, 7.805, 22.539], [0.886, 7.744, 20.402], [9.664, 6.466, 20.742], [9.615, 5.41, 24.552], [4.363, 5.079, 22.738], [3.411, 3.283, 18.51], [9.614, 7.85, 24.489], [4.308, 7.364, 20.418], [4.36, 2.551, 22.549], [2.612, 9.216, 23.024], [4.706, 7.41, 15.857], [8.348, 3.307, 18.683], [8.069, 8.691, 18.782], [6.186, 8.913, 20.861], [7.849, 7.446, 20.442], [9.615, 0.156, 24.55], [6.114, 5.404, 24.552], [9.638, 9.01, 20.864], [2.403, 0.636, 13.362], [7.587, 2.246, 20.448], [2.609, 0.153, 24.553], [5.856, 1.034, 20.748], [7.863, 5.082, 22.736], [0.866, 7.804, 22.535], [6.111, 2.596, 24.503], [9.612, 3.967, 23.033], [9.632, 3.763, 20.929], [1.329, 8.307, 12.585], [9.165, 0.251, 17.091], [8.115, 8.472, 16.679], [4.592, 8.946, 16.64], [9.991, 8.127, 16.482], [0.841, 9.101, 18.793], [8.224, 1.962, 17.152], [4.98, 5.133, 14.726], [2.404, 6.343, 20.321], [7.445, 6.914, 16.414], [7.68, 0.755, 19.001], [2.296, 0.141, 18.446], [4.018, 0.02, 13.216], [2.499, 4.958, 18.853], [6.141, 6.426, 20.593], [9.297, 2.732, 15.951], [6.575, 1.799, 16.384], [4.702, 8.42, 18.727], [7.911, 5.903, 18.93], [2.525, 5.773, 17.208], [5.834, 2.728, 18.935], [4.442, 10.057, 14.985], [7.872, 9.17, 14.845], [0.601, 1.093, 18.834], [4.349, 5.592, 19.23], [0.429, 0.977, 15.106]]}, "structure_after_r2SCAN": {"cell_angstrom": [10.5, 10.5, 30.0], "elements": "O Si O O O Si Si Si Si O O Si O O Si O O Si O O O Si O O O O O Si Si Si O O O O O Si O Si O Si O O O Si Si O O O Si Si O O Si O Si O O O O O O Si O O Si O O O O O O Si Hf O O Hf O Hf O Hf O O Hf O Hf O O O O O Hf Hf Hf O O Hf O O O Hf O Hf O Hf O O O O Hf Hf Hf Hf O Hf O O O Hf O O O O O Hf O Hf O O O O Hf O O O O Hf O O O O O Hf O O O Nb Nb O O Nb Ba O O O Nb Nb Nb O O O O O O O O O O O Ba", "tags": "0001011010000111101011011110001101000101110000011001111010000110010101112222112111222211111122212211222211112211122221122121221111122111212222111111111111111111111111111", "positions_angstrom": [[9.705, 2.914, 5.522], [5.353, 4.503, 6.933], [2.316, 9.972, 6.046], [6.017, 3.566, 10.842], [0.91, 6.389, 7.862], [9.057, 6.038, 12.085], [6.639, 9.734, 11.023], [0.956, 6.766, 6.263], [1.384, 6.75, 13.232], [6.154, 0.969, 8.128], [7.594, 1.298, 5.96], [10.492, 2.656, 8.672], [0.578, 3.699, 7.577], [7.537, 0.583, 11.035], [4.713, 2.587, 11.146], [1.992, 7.459, 10.249], [1.973, 10.036, 10.516], [9.18, 1.547, 6.298], [5.314, 9.957, 10.186], [6.654, 5.392, 6.553], [0.924, 3.649, 11.986], [2.348, 8.668, 11.311], [1.204, 1.643, 9.05], [10.399, 6.234, 12.897], [7.935, 7.038, 12.712], [5.017, 1.461, 12.241], [8.826, 4.411, 12.117], [7.882, 5.614, 7.559], [3.874, 9.891, 6.583], [2.011, 6.292, 9.048], [1.635, 6.781, 14.789], [6.465, 6.16, 10.274], [5.508, 2.968, 6.416], [2.422, 5.754, 12.455], [10.183, 0.298, 5.949], [0.75, 9.684, 6.512], [4.953, 0.424, 5.88], [7.746, 7.107, 9.83], [9.308, 1.839, 7.897], [2.212, 4.483, 11.474], [9.971, 0.055, 10.259], [3.552, 3.604, 11.641], [0.666, 5.363, 5.44], [6.073, 1.426, 6.562], [3.725, 6.947, 6.745], [9.153, 5.271, 6.714], [5.13, 4.514, 8.554], [2.014, 4.912, 9.899], [9.895, 3.277, 11.61], [10.303, 4.247, 6.255], [4.221, 5.457, 6.288], [9.836, 3.276, 9.993], [0.89, 0.094, 9.477], [9.066, 9.628, 12.589], [6.308, 4.645, 9.67], [3.804, 10.355, 8.147], [9.558, 1.796, 12.206], [2.442, 7.147, 5.809], [4.506, 8.368, 6.508], [0.769, 9.697, 8.145], [0.193, 8.203, 6.046], [7.874, 8.602, 13.198], [7.512, 8.613, 10.27], [7.91, 7.113, 8.209], [4.909, 0.551, 9.097], [3.727, 9.088, 12.09], [7.689, 4.542, 8.78], [4.278, 1.871, 9.763], [3.37, 6.848, 8.342], [6.48, 9.247, 12.581], [9.1, 6.512, 10.524], [9.066, 0.4, 11.532], [0.873, 5.315, 23.786], [0.865, 1.313, 22.218], [0.873, 3.838, 22.402], [4.371, 0.061, 23.799], [0.511, 5.236, 18.329], [1.264, 6.449, 16.772], [2.623, 4.164, 24.219], [0.853, 1.206, 20.124], [2.633, 2.432, 20.569], [6.346, 8.406, 16.813], [6.12, 2.724, 22.692], [6.123, -1.087, 24.225], [0.869, 0.058, 23.798], [7.869, 9.092, 22.404], [0.853, 2.654, 18.633], [5.686, 3.233, 16.735], [2.638, 7.565, 20.527], [4.374, 1.702, 14.782], [6.191, 3.623, 18.695], [4.32, 1.197, 20.014], [7.871, 5.314, 23.789], [4.368, 6.562, 22.211], [0.871, 9.093, 22.397], [9.653, 3.796, 19.024], [2.62, 1.355, 24.173], [7.866, 1.314, 22.213], [2.678, -0.034, 19.871], [9.548, 9.088, 18.976], [6.124, 6.604, 24.166], [7.87, 0.063, 23.797], [4.372, 9.089, 22.41], [2.621, 2.723, 22.697], [9.482, 0.028, 20.379], [4.384, -0.606, 17.992], [2.726, 7.903, 16.928], [6.2, 2.571, 20.602], [6.121, 7.976, 22.694], [9.62, 7.979, 22.683], [5.994, 8.87, 18.919], [4.815, 1.367, 16.66], [2.235, -0.008, 16.654], [4.372, 5.309, 23.794], [2.615, 6.607, 24.164], [9.613, 1.359, 24.175], [7.867, 6.564, 22.204], [0.887, 6.491, 20.105], [9.631, 5.213, 20.446], [9.622, 4.169, 24.216], [4.37, 3.838, 22.403], [3.414, 2.142, 18.076], [9.621, 6.61, 24.154], [4.317, 6.165, 20.066], [4.368, 1.31, 22.214], [2.62, 7.975, 22.689], [4.635, 6.633, 15.145], [8.372, 2.086, 18.359], [8.074, 7.476, 18.436], [6.216, 7.692, 20.532], [7.849, 6.223, 20.105], [9.622, -1.085, 24.214], [6.121, 4.163, 24.217], [9.642, 7.754, 20.529], [2.367, 0.573, 13.363], [7.616, 1.029, 20.128], [2.616, -1.088, 24.218], [5.85, -0.159, 20.408], [7.87, 3.842, 22.401], [0.873, 6.564, 22.2], [6.118, 1.355, 24.168], [9.619, 2.726, 22.698], [9.646, 2.521, 20.585], [1.409, 8.266, 12.601], [9.24, -0.974, 16.887], [8.097, 7.381, 16.343], [4.569, 8.008, 16.23], [9.89, 6.842, 16.245], [0.837, 7.857, 18.449], [8.287, 0.739, 16.867], [5.408, 4.192, 14.528], [2.425, 5.116, 19.972], [7.312, 5.952, 15.736], [7.681, -0.461, 18.701], [2.331, -0.987, 18.123], [4.028, 0.09, 13.384], [2.5, 3.8, 18.449], [6.15, 5.195, 20.246], [9.353, 1.446, 15.628], [6.645, 0.602, 16.088], [4.719, 7.254, 18.414], [7.922, 4.709, 18.536], [2.484, 4.738, 16.847], [5.82, 1.56, 18.576], [4.348, 9.523, 15.007], [8.107, 8.63, 14.759], [0.612, -0.136, 18.59], [4.364, 4.427, 18.832], [0.381, -0.478, 14.844]]}, "run_times": ["melt and quench of 2 cells with the learned potential PET-MAD, 64 runs (169 atoms): 2,236 to 5,344 s each on 4 vCPUs (AMD EPYC, Intel Xeon).", "r²SCAN relaxation, 127 runs (169 atoms): 127 to 1,087 s each on 16 vCPUs (AMD EPYC, Intel Xeon).", "HSE06 single point, 4 runs (169 atoms): 777 to 958 s each on 16 vCPUs (Intel Xeon)."]}